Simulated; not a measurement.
{"formula": "TiVS4", "space_group": "C2/m", "property": "Bader charges", "method": {"name": "r²SCAN+rVV10, with Bader's analysis of the density", "program": "our DFT code", "known_error": "In our tests on over 100 crystals, our DFT code's and VASP's mean charges of an element differed by 0.01 e in the median, and by about 0.3 e at most, in perchlorates, where our DFT code's match a calculation with all the electrons."}, "notes": ["A Bader charge is not an oxidation state: in a salt it's usually smaller, and in an alloy it also counts how the atoms share the space.", "Our own script averages the atoms' charges, and gives any maximum of the density on a bond between two like atoms of a non-metal or metalloid to those atoms.", "Electrons between the atoms, as in an electride, count as an atom's unless the density has a maximum there.", "The remaining notes are on the crystal's structure and ground state.", "Without a U, r²SCAN+rVV10 can turn an insulating sulfide or selenide with moments into a metal, as r²SCAN did GaV₄S₈ in our tests, though most such metals had no gap in HSE06 either.", "r²SCAN+rVV10 can give a metal moments that are too large, or that the real one lacks, and can choose the wrong order."], "caution": "The crystal's structure or ground state is in some doubt; see the notes after the results.", "structure": {"cell": {"a": 12.859, "b": 3.325, "c": 5.772, "beta": 116.45}, "sites": [["Ti", "2a", 0, 0, 0], ["V", "2d", 0, 0.5, 0.5], ["S", "4i", 0.1226, 0, 0.4607], ["S", "4i", 0.3757, 0, 0.0454]], "relaxed_in": "r²SCAN+rVV10", "starting_structure": "a calculated one from the Alexandria database"}, "values": {"mean_charges_e": {"Ti": 1.82, "V": 1.59, "S": -0.85}, "mean_basin_volumes_Å3": {"Ti": 8.5, "V": 8.8, "S": 23.3}}, "ground_state": {"method": "r²SCAN+rVV10", "program": "our DFT code", "energy_above_hull_meV_per_atom": 35, "magnetic_order": "ferromagnetic", "kind_of_order_is_decided_in_this_method": false}, "notes_on_the_results": {"notes": ["The remaining notes are on the crystal's structure and ground state.", "The magnetic order is undecided, since the lowest states are too close to rank with confidence."]}, "run_times": {"this_property": ["Our DFT code, r²SCAN+rVV10 single point with Bader charges (6 atoms, 800 k-points, spin-polarised): 25 s on 16 vCPUs (AMD EPYC)."]}}